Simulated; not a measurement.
{"formula": "TaV2", "space_group": "Fd-3m", "property": "relaxed structure and ground state", "method": {"name": "RPBE", "program": "dft", "in_general": "The crystal is relaxed with density functional theory in a plane-wave PAW code, using RPBE, a GGA functional, with spin. DFT starts from a learned potential's guess (PET-MAD or PET-OMat) where that lies near the starting structure, and from the starting structure too where the guess goes far. A few collinear magnetic orders are tried wherever a moment survives, and the relaxation keeps the starting symmetry unless such an order lowers it. All this is at 0 K, for perfectly ordered crystals, without zero-point energy, spin–orbit coupling, a Hubbard U or long-range dispersion forces."}, "values": {"volume_Å3_per_atom": 15.42, "density_g_per_cm3": 10.15, "formation_energy_eV_per_atom": -0.112, "band_gap_eV": 0.0, "magnetic_order": "none"}, "structure": {"origin_choice": 2, "cell": {"a": 7.18}, "sites": [["Ta", "8a", 0.125, 0.125, 0.125], ["V", "16d", 0.5, 0.5, 0.5]], "relaxed_in": "RPBE", "starting_structure": "a measured one from the Crystallography Open Database", "before_relaxation": {"space_group": "Fd-3m", "origin_choice": 2, "cell": {"a": 7.16}, "sites": [["Ta", "8a", 0.125, 0.125, 0.125], ["V", "16d", 0.5, 0.5, 0.5]]}}, "measured": ["Measured at an unlisted temperature: a = 7.160 Å (Vestnik Moskovskogo Universiteta, Khimiya 11, 696, 1970; COD 1527465). The relaxed volume is 0.8% larger."], "notes_on_the_results": {"notes": ["Relaxed TaV₂: space group Fd-3m, 6 atoms in the primitive cell, 15.42 Å³ per atom, 10.15 g/cm³", "Neighbours: Ta has 12 V at 2.98 Å and 4 Ta at 3.11 Å. V has 6 V at 2.54 Å and 6 Ta at 2.98 Å [icosahedron].", "Formation energy: −0.112 eV per atom, from bcc Ta (space group Im-3m) and bcc V (space group Im-3m).", "Magnetism: no moments. No lower state came from starting with parallel or opposed spins.", "Band gap (RPBE): none, so it is a metal. The density of states at the Fermi level, averaged over about 0.1 eV, is 1.86 per eV per atom."]}, "run_times": {"this_calculation": ["RPBE single point, 12 runs: from 4 s (6 atoms, 7×7×7 k-mesh, spin-polarised, light settings) to 36 s (12 atoms, 216 k-points, spin-polarised, light settings) on 4 vCPUs, summing to 2.5 min.", "RPBE relaxation (6 atoms, 432 k-points, 5 steps): 5 s on 4 vCPUs (Intel Xeon).", "RPBE single point with band energies (6 atoms, 8×8×8 k-mesh, bands at 96 k-points): 7 s on 4 vCPUs (Intel Xeon).", "Together these used 11 vCPU-minutes."]}}